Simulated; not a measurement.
{"formula": "Cs2Li2SnBr6", "space_group": "C2/m", "property": "Mössbauer parameters", "of": {"nucleus": "119Sn"}, "method": {"name": "r²SCAN+rVV10", "program": "dft", "known_error": "In our tests its isomer shifts missed 27 measured ones by 0.12 mm/s on average, and its splittings were typically a quarter off, and too large for tin(II)."}, "notes": ["The parameters are for atoms at rest. Velocities are for the γ ray of 23.87 keV. The splitting has the sign of eQVzz, for the excited level's tabulated quadrupole moment Q of −132 mb (Stone, IAEA, INDC(NDS)-0833, 2021).", "The isomer shift is against CaSnO₃ or SnO₂, from the density at the nucleus by a straight line that is fitted to the measured shifts of 27 sites. How well it ranks similar crystals hasn't been tested.", "Spin–orbit coupling is left out, which can move the gradients at and beside Sn. In our tests it moved some heavy elements' by next to nothing, and Bi's in Bi₂Se₃ by over half.", "The remaining notes are on the crystal's structure and ground state.", "The gap of a halide in r²SCAN+rVV10 is typically 25 to 35% too narrow, by our tests."], "values": {"sites": {"Sn": {"isomer_shift_mm_per_s": 4.26, "quadrupole_splitting_mm_per_s": -0.27, "Vzz_1e21_V_per_m2": 3.09, "asymmetry": 0.6, "Vzz_axis": "at 85° to its shortest bond (to Br)"}}}, "structure": {"cell": {"a": 13.703, "b": 7.865, "c": 8.116, "beta": 116.59}, "sites": [["Cs", "4i", 0.2193, 0, 0.6895], ["Li", "4i", 0.4335, 0, 0.2573], ["Sn", "2a", 0, 0, 0], ["Br", "4i", 0.241, 0, 0.1554], ["Br", "8j", 0.0406, 0.2498, 0.2955]], "relaxed_in": "r²SCAN+rVV10", "starting_structure": "a calculated one from the Alexandria database"}, "ground_state": {"method": "r²SCAN+rVV10", "program": "dft", "energy_above_hull_meV_per_atom": 66, "magnetic_order": "none"}, "notes_on_the_results": {"notes": ["By Löwdin's projections, Sn's valence shell holds 1.95 s and 1.41 p electrons, of which the p orbital along the axis of Vzz holds 0.45 electrons, and the two across it 0.48 each on average. These counts move charge from anions to cations, so they compare only between sites with like neighbours, and to about 0.03 electron. In our tests an imbalance of under 0.2 electron followed the gradient poorly. In a few test crystals an s electron was worth about +3.6 mm/s of shift, and a p electron −0.4."]}, "run_times": {"this_property": ["r²SCAN+rVV10 single point with electric field gradients (11 atoms, 120 k-points): 16 s on 16 vCPUs (Intel Xeon).", "r²SCAN+rVV10 single point (11 atoms, 120 k-points): 13 s on 16 vCPUs (Intel Xeon).", "Together these used 7.7 vCPU-minutes."]}}